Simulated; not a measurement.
{"formula": "BaLaPd2Ga2", "space_group": "P-3m1", "property": "optical response and colour of a metal", "method": {"name": "r²SCAN", "program": "dft", "known_error": "In our tests on 21 metals, its reflectance near 633 nm missed the measured one by 4 percentage points in the median, but by 19 to 28 in copper, TiN and AuAl₂, and in an earlier test by 38 in VN."}, "notes": ["The spectrum is that of independent particles, without local fields or spin–orbit coupling. The free electrons' damping isn't calculated, but taken as 0.1 eV. The transitions between bands are smeared by 0.1 eV, and their lifetimes, which would smooth peaks and dips, are left out.", "A reflectance is a flat surface's at normal incidence, and the colour is that of its mirror reflection in daylight. They and ε are means over polarisations. The film is free-standing and has that mean ε, and the sunlight is AM1.5G. The sphere is far smaller than the wavelength, and a value for a range is a mean over photon energy. The dip is the lowest clear local minimum from 390 to 750 nm, and its place is only rough.", "r²SCAN misplaces the f levels of La, so the transitions from or to them are unreliable.", "The lowest plasmon is taken as the first energy at which ε₁ rises through zero with an ε₂ under 2, or under 5 if that zero is sharp. The strongest peak of energy loss can lie far higher. Over 8 eV ε₁ often grazes zero, so the plasmon can be many eV wide, and another zero could have counted. Its energy hasn't been tested against measurement."], "structure": {"cell": {"a": 4.481, "c": 8.637}, "sites": [["Ba", "1a", 0, 0, 0], ["La", "1b", 0, 0, 0.5], ["Pd", "2d", "1/3", "2/3", 0.2842], ["Ga", "2d", "1/3", "2/3", 0.7246]], "relaxed_in": "r²SCAN", "starting_structure": "a calculated one from the Alexandria database"}, "values": {"unscreened_plasma_energy_of_free_electrons_eV": 4.21, "least_unscreened_plasma_energy_over_polarisations_eV": 3.21, "polarisation_of_plasmon_and_onset": "across c", "lowest_plasmon_eV": 11.51, "interband_onset_eV": null, "reflectance_percent": {"450 nm": 33, "550 nm": 57, "633 nm": 67, "650 nm": 67}, "permittivity_at_633_nm": {"ε1": -8.7, "ε2": 8.9}, "dip_in_reflectance": {"wavelength_nm": 460, "reflectance_percent": 33}, "interband_ε2": {"0.5 eV": 68, "0.75 eV": 58, "1 eV": 33, "1.25 eV": 19, "1.5 eV": 14, "2 eV": 8.0, "3 eV": 8.1, "5 eV": 3.7}, "plasmonic_quality_−ε1/ε2_at_633_nm": 0.97, "colour_CIELAB": {"L*": 80, "a*": 4, "b*": 24, "C*": 24}, "sunlight_absorbed_by_an_opaque_piece_percent": 37, "daylight_through_a_10_nm_film_percent": 53, "width_of_hyperbolic_range_eV": 0.0, "absorption_of_a_small_sphere_in_water_um2_per_um3": {"400 to 700 nm": 31, "700 to 1350 nm": 5.6}, "mean_interband_ε2_from_800_to_2500_nm": 37}, "ground_state": {"method": "r²SCAN", "program": "dft", "energy_above_hull_meV_per_atom": 50, "magnetic_order": "none"}, "notes_on_the_results": {"notes": ["The free electrons' plasma energy is 4.21 eV (4.6 across c and 3.2 along c). The plasmon is given for light polarised across c, where the crystal conducts best. That polarisation's ε₁ first rises through zero at 2.74 eV, but with an ε₂ of 5.6 that is too damped to count as a plasmon. The lowest zero that is sharp, or has little loss, is the plasmon at 11.51 eV.", "Up to 8 eV, the mean ε₂ of the transitions between bands has local peaks of 8.7 at 3.3 eV, 4.7 at 5.5 eV and 4.6 at 7.0 eV. For light polarised across c, the ε₂ of the transitions between bands is already over 1 at 0.3 eV, the lowest energy that is looked at, so no onset is given. A clear window, in which it stays under 1 just above the plasmon, is looked for only where the plasmon lies under 5 eV.", "At 633 nm, by axis, ε is −12 + 7.7i across c and −2.8 + 11i along c. Depending on the polarisation, it reflects 75% across c and 50% along c, a contrast of 24 points by the unrounded values.", "Between 0.5 and 5 eV, a small sphere of it in water absorbs with its most prominent peak at 4.56 eV, where its cross-section for each volume is 96 μm² per μm³ and ε is −1.9 + 3.4i for the polarisation that absorbs most. The sphere's plasmon needs ε₁ near −3.5 and a small ε₂.", "From 5.53 eV to 6.75 eV, ε₁ is negative for one polarisation and positive for another, and that is the widest of several such stretches. But to count as hyperbolic it has to be larger in size than ε₂ in both, and no such range is 0.05 eV wide. Within that stretch it comes nearest at 6.28 eV, where ε is −1.4 + 3.7i across c and 1.7 + 2.9i along c."]}, "run_times": {"this_property": ["r²SCAN single point with independent-particle optics (6 atoms, 450 k-points, 113 bands, k·p interpolation between the k-points): 84 s on 4 vCPUs (AMD EPYC)."]}}